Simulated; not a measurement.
{"series": "A molecule parts over two of the surface's atoms (the proton's relay: none; the surface: GaN(10-10), with one OH on each top Ga and one H on each top N; the atoms to which its halves are drawn: Ga and OH)", "what_changes": "the etchant", "about": "These values are gathered from the members' own records, and the series may have further members that aren't given here. A pair of members is compared in the methods that have both. The methods disagree on it if two put it in opposite orders, each by more than any stated margin, and it's otherwise too close to tell if one is within that margin. Signs are counted likewise. A percentage is null where the mean size is within the margin. Agreement between methods doesn't show that they're right.", "quantities": [{"quantity": "the barrier from the lowest earlier minimum on the surface to the saddle, in eV", "methods_and_checks": ["Plane-wave PAW DFT on slabs in VASP 6.6.1, with no zero-point terms. A learned potential proposed the structures, r²SCAN+rVV10 converged them, and any other method is a single point on those. This sort of step hasn't been checked against measurements. Where 17 saddles from the same search were set against experiments, mostly for small molecules on silicon and metals, r²SCAN+rVV10's energy from the gas was off by 0.38 eV on average (70% of their mean size), and too low in 16. These checks, and any counts of repeated searches, are from calculations in our DFT code, another code. The quickest 26 of 28 steps that were searched afresh in both codes had the same sort of outcome, though in one a search found only a part of the path. Their r²SCAN+rVV10 barriers and other energies differed by a mean 0.018 eV (under 2%), and by at most 0.05 eV but for two reaction energies (0.13 and 0.28 eV), whose searches probably found different products. The other 2 weren't compared. RPBE has no dispersion term, so can put a state that dispersion binds, as it does a large adsorbed molecule, far too high. The methods' agreement is therefore also counted without it."], "members": [{"member": "HBr", "note": "Its own record lists a doubt. Its path starts with one bond already parted, for which no saddle was located.", "r²SCAN+rVV10": 0.33, "HSE06-D3(BJ)": 0.32, "rev-vdW-DF2": 0.3, "RPBE": 0.38}, {"member": "HCl", "note": "Its own record lists a doubt. Its path starts with one bond already parted, for which no saddle was located.", "r²SCAN+rVV10": 0.23, "HSE06-D3(BJ)": 0.23, "rev-vdW-DF2": 0.23, "RPBE": 0.31}, {"member": "HF", "r²SCAN+rVV10": 0.17, "HSE06-D3(BJ)": 0.27, "rev-vdW-DF2": 0.22, "RPBE": 0.4}, {"member": "HI", "note": "The path rises with no saddle."}], "agreement": {"margin": 0.03, "all methods but RPBE": {"on_each_member's_sign": {"agree": 3, "disagree": 0}, "on_each_pair's_order": {"agree": 2, "disagree": 1}}, "all methods": {"on_each_member's_sign": {"agree": 3, "disagree": 0}, "on_each_pair's_order": {"agree": 1, "disagree": 1, "too_close_to_tell": 1}}, "HSE06-D3(BJ) against r²SCAN+rVV10": {"on_each_member's_sign": {"agree": 3, "disagree": 0}, "on_each_pair's_order": {"agree": 2, "disagree": 1}, "mean_difference": 0.03, "mean_absolute_difference_as_percent_of_the_mean_size": 15.1, "mean_absolute_difference_in_changes_between_members_as_percent_of_their_mean_size": 68.8}, "rev-vdW-DF2 against r²SCAN+rVV10": {"on_each_member's_sign": {"agree": 3, "disagree": 0}, "on_each_pair's_order": {"agree": 2, "disagree": 0, "too_close_to_tell": 1}, "mean_difference": 0.00667, "mean_absolute_difference_as_percent_of_the_mean_size": 11.0, "mean_absolute_difference_in_changes_between_members_as_percent_of_their_mean_size": 50.0}, "RPBE against r²SCAN+rVV10": {"on_each_member's_sign": {"agree": 3, "disagree": 0}, "on_each_pair's_order": {"agree": 1, "disagree": 1, "too_close_to_tell": 1}, "mean_difference": 0.12, "mean_absolute_difference_as_percent_of_the_mean_size": 49.3, "mean_absolute_difference_in_changes_between_members_as_percent_of_their_mean_size": 112.5}}}, {"quantity": "the largest rise on the whole way from the reactants to the products, any desorption included, in eV", "methods_and_checks": ["Plane-wave PAW DFT on slabs in VASP 6.6.1, with no zero-point terms. A learned potential proposed the structures, r²SCAN+rVV10 converged them, and any other method is a single point on those. This sort of step hasn't been checked against measurements. Where 17 saddles from the same search were set against experiments, mostly for small molecules on silicon and metals, r²SCAN+rVV10's energy from the gas was off by 0.38 eV on average (70% of their mean size), and too low in 16. These checks, and any counts of repeated searches, are from calculations in our DFT code, another code. The quickest 26 of 28 steps that were searched afresh in both codes had the same sort of outcome, though in one a search found only a part of the path. Their r²SCAN+rVV10 barriers and other energies differed by a mean 0.018 eV (under 2%), and by at most 0.05 eV but for two reaction energies (0.13 and 0.28 eV), whose searches probably found different products. The other 2 weren't compared. RPBE has no dispersion term, so can put a state that dispersion binds, as it does a large adsorbed molecule, far too high. The methods' agreement is therefore also counted without it."], "members": [{"member": "HBr", "note": "Its own record lists a doubt. Its path starts with one bond already parted, for which no saddle was located.", "r²SCAN+rVV10": 0.74, "HSE06-D3(BJ)": 0.66, "rev-vdW-DF2": 0.64, "RPBE": 0.38}, {"member": "HCl", "note": "Its own record lists a doubt. Its path starts with one bond already parted, for which no saddle was located.", "r²SCAN+rVV10": 0.63, "HSE06-D3(BJ)": 0.58, "rev-vdW-DF2": 0.54, "RPBE": 0.31}, {"member": "HF", "r²SCAN+rVV10": 0.62, "HSE06-D3(BJ)": 0.58, "rev-vdW-DF2": 0.57, "RPBE": 0.4}, {"member": "HI", "note": "No saddle was found. Its own record lists a doubt. Its path starts with one bond already parted, for which no saddle was located.", "r²SCAN+rVV10": 0.43, "HSE06-D3(BJ)": 0.3, "rev-vdW-DF2": 0.3, "RPBE": 0.0}], "agreement": {"margin": 0.03, "all methods but RPBE": {"on_each_member's_sign": {"agree": 4, "disagree": 0}, "on_each_pair's_order": {"agree": 5, "disagree": 0, "too_close_to_tell": 1}}, "all methods": {"on_each_member's_sign": {"agree": 3, "disagree": 0, "too_close_to_tell": 1}, "on_each_pair's_order": {"agree": 4, "disagree": 0, "too_close_to_tell": 2}}, "HSE06-D3(BJ) against r²SCAN+rVV10": {"on_each_member's_sign": {"agree": 4, "disagree": 0}, "on_each_pair's_order": {"agree": 5, "disagree": 0, "too_close_to_tell": 1}, "mean_difference": -0.075, "mean_absolute_difference_as_percent_of_the_mean_size": 12.4, "mean_absolute_difference_in_changes_between_members_as_percent_of_their_mean_size": 31.9}, "rev-vdW-DF2 against r²SCAN+rVV10": {"on_each_member's_sign": {"agree": 4, "disagree": 0}, "on_each_pair's_order": {"agree": 5, "disagree": 0, "too_close_to_tell": 1}, "mean_difference": -0.0925, "mean_absolute_difference_as_percent_of_the_mean_size": 15.3, "mean_absolute_difference_in_changes_between_members_as_percent_of_their_mean_size": 26.6}, "RPBE against r²SCAN+rVV10": {"on_each_member's_sign": {"agree": 3, "disagree": 0, "too_close_to_tell": 1}, "on_each_pair's_order": {"agree": 4, "disagree": 0, "too_close_to_tell": 2}, "mean_difference": -0.333, "mean_absolute_difference_as_percent_of_the_mean_size": 55.0, "mean_absolute_difference_in_changes_between_members_as_percent_of_their_mean_size": 71.3}}}, {"quantity": "the saddle's energy from the gas, in eV", "methods_and_checks": ["Plane-wave PAW DFT on slabs in VASP 6.6.1, with no zero-point terms. A learned potential proposed the structures, r²SCAN+rVV10 converged them, and any other method is a single point on those. This sort of step hasn't been checked against measurements. Where 17 saddles from the same search were set against experiments, mostly for small molecules on silicon and metals, r²SCAN+rVV10's energy from the gas was off by 0.38 eV on average (70% of their mean size), and too low in 16. These checks, and any counts of repeated searches, are from calculations in our DFT code, another code. The quickest 26 of 28 steps that were searched afresh in both codes had the same sort of outcome, though in one a search found only a part of the path. Their r²SCAN+rVV10 barriers and other energies differed by a mean 0.018 eV (under 2%), and by at most 0.05 eV but for two reaction energies (0.13 and 0.28 eV), whose searches probably found different products. The other 2 weren't compared. RPBE has no dispersion term, so can put a state that dispersion binds, as it does a large adsorbed molecule, far too high. The methods' agreement is therefore also counted without it."], "members": [{"member": "HBr", "note": "Its own record lists a doubt. Its path starts with one bond already parted, for which no saddle was located.", "r²SCAN+rVV10": -0.78, "HSE06-D3(BJ)": -0.82, "rev-vdW-DF2": -0.66, "RPBE": 0.04}, {"member": "HCl", "note": "Its own record lists a doubt. Its path starts with one bond already parted, for which no saddle was located.", "r²SCAN+rVV10": -0.72, "HSE06-D3(BJ)": -0.7, "rev-vdW-DF2": -0.59, "RPBE": 0.08}, {"member": "HF", "r²SCAN+rVV10": -0.7, "HSE06-D3(BJ)": -0.51, "rev-vdW-DF2": -0.57, "RPBE": -0.05}, {"member": "HI", "note": "The path rises with no saddle."}], "agreement": {"margin": 0.03, "all methods but RPBE": {"on_each_member's_sign": {"agree": 3, "disagree": 0}, "on_each_pair's_order": {"agree": 2, "disagree": 0, "too_close_to_tell": 1}}, "all methods": {"on_each_member's_sign": {"agree": 1, "disagree": 2}, "on_each_pair's_order": {"agree": 1, "disagree": 2}}, "HSE06-D3(BJ) against r²SCAN+rVV10": {"on_each_member's_sign": {"agree": 3, "disagree": 0}, "on_each_pair's_order": {"agree": 2, "disagree": 0, "too_close_to_tell": 1}, "mean_difference": 0.0567, "mean_absolute_difference_as_percent_of_the_mean_size": 11.4, "mean_absolute_difference_in_changes_between_members_as_percent_of_their_mean_size": 287.5}, "rev-vdW-DF2 against r²SCAN+rVV10": {"on_each_member's_sign": {"agree": 3, "disagree": 0}, "on_each_pair's_order": {"agree": 2, "disagree": 0, "too_close_to_tell": 1}, "mean_difference": 0.127, "mean_absolute_difference_as_percent_of_the_mean_size": 17.3, "mean_absolute_difference_in_changes_between_members_as_percent_of_their_mean_size": 12.5}, "RPBE against r²SCAN+rVV10": {"on_each_member's_sign": {"agree": 1, "disagree": 2}, "on_each_pair's_order": {"agree": 1, "disagree": 1, "too_close_to_tell": 1}, "mean_difference": 0.757, "mean_absolute_difference_as_percent_of_the_mean_size": 103.2, "mean_absolute_difference_in_changes_between_members_as_percent_of_their_mean_size": 212.5}}}, {"quantity": "the reaction energy, in eV", "methods_and_checks": ["Plane-wave PAW DFT on slabs in VASP 6.6.1, with no zero-point terms. A learned potential proposed the structures, r²SCAN+rVV10 converged them, and any other method is a single point on those. This sort of step hasn't been checked against measurements. Where 17 saddles from the same search were set against experiments, mostly for small molecules on silicon and metals, r²SCAN+rVV10's energy from the gas was off by 0.38 eV on average (70% of their mean size), and too low in 16. These checks, and any counts of repeated searches, are from calculations in our DFT code, another code. The quickest 26 of 28 steps that were searched afresh in both codes had the same sort of outcome, though in one a search found only a part of the path. Their r²SCAN+rVV10 barriers and other energies differed by a mean 0.018 eV (under 2%), and by at most 0.05 eV but for two reaction energies (0.13 and 0.28 eV), whose searches probably found different products. The other 2 weren't compared. RPBE has no dispersion term, so can put a state that dispersion binds, as it does a large adsorbed molecule, far too high. The methods' agreement is therefore also counted without it."], "members": [{"member": "HBr", "note": "Its own record lists a doubt.", "r²SCAN+rVV10": -0.7, "HSE06-D3(BJ)": -0.86, "rev-vdW-DF2": -0.66, "RPBE": -0.53}, {"member": "HCl", "note": "Its own record lists a doubt.", "r²SCAN+rVV10": -0.58, "HSE06-D3(BJ)": -0.67, "rev-vdW-DF2": -0.54, "RPBE": -0.45}, {"member": "HF", "r²SCAN+rVV10": -0.25, "HSE06-D3(BJ)": -0.2, "rev-vdW-DF2": -0.22, "RPBE": -0.31}, {"member": "HI", "note": "Its own record lists a doubt.", "r²SCAN+rVV10": -0.7, "HSE06-D3(BJ)": -0.94, "rev-vdW-DF2": -0.67, "RPBE": -0.47}], "agreement": {"margin": 0.03, "all methods but RPBE": {"on_each_member's_sign": {"agree": 4, "disagree": 0}, "on_each_pair's_order": {"agree": 5, "disagree": 0, "too_close_to_tell": 1}}, "all methods": {"on_each_member's_sign": {"agree": 4, "disagree": 0}, "on_each_pair's_order": {"agree": 4, "disagree": 1, "too_close_to_tell": 1}}, "HSE06-D3(BJ) against r²SCAN+rVV10": {"on_each_member's_sign": {"agree": 4, "disagree": 0}, "on_each_pair's_order": {"agree": 5, "disagree": 0, "too_close_to_tell": 1}, "mean_difference": -0.11, "mean_absolute_difference_as_percent_of_the_mean_size": 24.2, "mean_absolute_difference_in_changes_between_members_as_percent_of_their_mean_size": 63.9}, "rev-vdW-DF2 against r²SCAN+rVV10": {"on_each_member's_sign": {"agree": 4, "disagree": 0}, "on_each_pair's_order": {"agree": 5, "disagree": 0, "too_close_to_tell": 1}, "mean_difference": 0.035, "mean_absolute_difference_as_percent_of_the_mean_size": 6.3, "mean_absolute_difference_in_changes_between_members_as_percent_of_their_mean_size": 2.7}, "RPBE against r²SCAN+rVV10": {"on_each_member's_sign": {"agree": 4, "disagree": 0}, "on_each_pair's_order": {"agree": 4, "disagree": 0, "too_close_to_tell": 2}, "mean_difference": 0.117, "mean_absolute_difference_as_percent_of_the_mean_size": 26.5, "mean_absolute_difference_in_changes_between_members_as_percent_of_their_mean_size": 61.9}}}]}